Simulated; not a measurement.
{"formula": "GaCrSe3", "space_group": "P2_1/m", "property": "relaxed structure and formation energy", "method": {"name": "r²SCAN+rVV10", "program": "dft", "known_error": "On layered crystals in our tests, it missed measured formation enthalpies by 0.08 eV per atom and volumes by 1.9% on average. Its competing phases and elements may have used any of our builds. Put on one zero, their energies agreed within 0.13 meV per atom in nine of ten, but about one magnetic run in fifty ended in another state."}, "notes": ["A learned potential took the relaxation's first steps, and DFT finished it. No distortion of lower symmetry was looked for, except any that an order of spins or orbitals brings, so the crystal may be unstable against one.", "The hull is built from a list of measured and predicted phases of these elements, in the same method. Most of those were relaxed by a learned potential and then loosely by DFT, which in a few left the potential's cell as it was.", "In our tests the cohesive energies of 22 transition metals missed by 0.4 eV per atom on average, and a compound carries its elements' errors in proportion.", "A label such as Se1 counts that element's sites, in the structure's order.", "Its gap is called direct or indirect in the zone of the magnetic cell, which is twice as large as the crystal's primitive cell and folds its bands.", "Without a U, the gap in r²SCAN+rVV10 of a compound with moments on an open d shell can be several times too narrow.", "r²SCAN+rVV10 can choose the wrong magnetic order, or give one to a crystal that really has none."], "values": {"formation_energy_eV_per_atom": -0.725, "energy_above_hull_meV_per_atom": 57, "cohesive_energy_eV_per_atom": 3.7, "band_gap_eV": 1.04, "gap_is_direct": false, "least_direct_gap_eV": 1.05, "density_g_per_cm3": 5.08, "volume_Å3_per_atom": 23.45, "magnetic_order": "antiferromagnetic", "kind_of_order_is_decided_in_this_method": true, "net_moment_μB_per_formula_unit": 0.0, "dimensions_of_bonding": 2, "is_polar": false, "nearest_neighbours_Å": {"Ga–Se": 2.34, "Cr–Se": 2.53}, "neighbours": {"Ga": "4 Se (1 at 2.34, 2 at 2.41 and 1 at 2.49 Å) [GaSe₄, with angles of 95, 101, 114 and 132°]", "Cr": "6 Se (2 at 2.53, 1 at 2.55 and 3 at 2.57 Å) [CrSe₆ octahedron, angles 86 to 98°]", "Se1": "1 Ga at 2.49 Å and 3 Cr at 2.57 Å", "Se2": "1 Ga at 2.34 Å and 2 Cr at 2.53 Å", "Se3": "2 Ga at 2.41 Å and 1 Cr at 2.55 Å"}, "shortest_distances_of_other_pairs_Å": {"Ga–Cr": 3.48, "Ga–Ga": 3.72, "Cr–Cr": 3.72}, "lowest_mixture_of_other_formulas": [{"formula": "Cr2Se3", "space_group": "R-3", "share_of_atoms": 0.5, "formation_energy_eV_per_atom": -0.834, "structure_is_from": "the Materials Project"}, {"formula": "Ga2Se3", "space_group": "Cc", "share_of_atoms": 0.5, "formation_energy_eV_per_atom": -0.694, "structure_is_from": "the Materials Project"}], "energy_above_that_mixture_meV_per_atom": 40}, "measured": ["Measured on CrGaSe3 (Pnma): volume 23.41 Å³/atom (diffraction)."], "structure": {"cell": {"a": 6.293, "b": 3.725, "c": 10.079, "beta": 97.06}, "sites": [["Ga", "2e", 0.0032, 0.25, 0.2438], ["Cr", "2e", 0.5358, 0.25, 0.6633], ["Se", "2e", 0.2674, 0.25, 0.4488], ["Se", "2e", 0.6287, 0.25, 0.2134], ["Se", "2e", 0.8361, 0.25, 0.858]], "relaxed_in": "r²SCAN+rVV10", "before_relaxation": {"source": "a calculated one from the Alexandria database", "space_group": "P2_1/m", "cell": {"a": 6.397, "b": 3.768, "c": 10.701, "beta": 97.26}, "sites": [["Ga", "2e", 0.0114, 0.25, 0.2522], ["Cr", "2e", 0.5262, 0.25, 0.6568], ["Se", "2e", 0.2808, 0.25, 0.4466], ["Se", "2e", 0.6373, 0.25, 0.2281], ["Se", "2e", 0.8239, 0.25, 0.8432]]}}, "notes_on_the_results": {"notes": ["Through its 4 Se, Ga shares edges with 2 Cr, and corners with 2 Ga (Ga–Se–Ga 101°) and 3 Cr. Through its 6 Se, Cr shares edges with 2 Ga and 4 Cr, and corners with 3 Ga.", "The strongest bonds, judged by their lengths, form layers, and the shortest contact between those is Se–Se at 3.80 Å.", "The formation energy is relative to α-Ga, antiferromagnetic bcc Cr and trigonal Se.", "The crystal lies 57 meV per atom above another structure of this formula, a measured one (COD 1540345) in space group Pnma. That structure has a formation energy of −0.781 eV per atom and 23.6 Å³ per atom, and is listed with 20 atoms in its primitive cell. On its own mesh of k-points, that structure's gap is 1.4 eV in r²SCAN+rVV10 (a full calculation may find another magnetic order, and a gap that differs by about 1 eV)."]}, "run_times": {"relaxation_and_ground_state": ["The learned potential PET-OMat, first guess at the structure, which DFT may not use (10 atoms): 9 s on 4 vCPUs (Intel Xeon).", "r²SCAN+rVV10 single point, 7 runs (10 atoms): from 8 s (48 k-points, light settings) to 17 s (64 k-points, spin-polarised, light settings) on 4 vCPUs (AMD EPYC), summing to 95 s.", "r²SCAN+rVV10 single point, 9 runs (spin-polarised): from 7 s (20 atoms, 24 k-points, light settings) to 14 s (10 atoms, 192 k-points) on 16 vCPUs (AMD EPYC), summing to 86 s.", "r²SCAN+rVV10 relaxation, 5 runs (spin-polarised): from 15 s (10 atoms, 150 k-points, 2 steps) to 31 s (20 atoms, 84 k-points, 4 steps) on 16 vCPUs (AMD EPYC), summing to 95 s.", "r²SCAN+rVV10 single point with band energies, 3 runs (20 atoms, 84 k-points, spin-polarised): from 28 s (bands at 30 k-points) to 34 s (bands at 60 k-points) on 16 vCPUs (AMD EPYC), summing to 91 s.", "Together these used 79 vCPU-minutes."]}}